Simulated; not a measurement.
{"formula": "K3CuZn2F9", "space_group": "C2/m", "property": "refractive index and optical absorption", "method": {"name": "r²SCAN by independent particles, moved to HSE06's gap, without excitons, local fields, phonons or spin–orbit coupling", "program": "dft", "known_error": "We have no test on magnets, and in our tests on 54 other crystals with direct gaps over 1.2 eV, it missed the refractive index measured below the gap by 3% on average."}, "notes": ["The onsets share the error of HSE06's gap. In our tests on 44 magnetic insulators of 3d metals, HSE06 missed the measured gap, mostly an edge of absorption, by 0.7 eV on average, and was usually too wide.", "The remaining notes are on the crystal's structure and ground state.", "r²SCAN can choose the wrong magnetic order, or give one to a crystal that really has none."], "caution": "Some of these results are doubtful; see the notes after them.", "values": {"refractive_index_at_long_wavelengths": 1.47, "electronic_permittivity": 2.17, "refractive_index_at_589_nm": 1.48, "refractive_index_at_589_nm_by_polarisation": {"along b": 1.47, "at 31° from c": 1.47, "at 33° from a": 1.5}, "birefringence_at_long_wavelengths": 0.024, "birefringence_at_589_nm": 0.026, "abbe_number": 72, "onset_of_direct_absorption_at_1_per_μm_eV": 4.79, "onset_above_band_gap_eV": 0.78, "onset_of_direct_absorption_at_10_per_μm_eV": 5.63, "direct_absorption_at_589_nm_per_μm": 0, "efficiency_of_an_ideal_solar_cell_0.5_μm_thick_by_direct_absorption_percent": 0.0}, "structure": {"cell": {"a": 9.834, "b": 5.756, "c": 7.003, "beta": 91.35}, "sites": [["K", "2a", 0, 0, 0], ["K", "4i", 0.3362, 0, 0.334], ["Cu", "2c", 0, 0, 0.5], ["Zn", "4i", 0.3311, 0, 0.8332], ["F", "2b", 0, 0.5, 0], ["F", "4e", 0.25, 0.25, 0], ["F", "4i", 0.1534, 0, 0.6688], ["F", "8j", 0.0918, 0.2542, 0.3345]], "relaxed_in": "r²SCAN", "starting_structure": "a calculated one from the Alexandria database"}, "ground_state": {"method": "r²SCAN", "program": "dft", "energy_above_hull_meV_per_atom": 13, "magnetic_order": "antiferromagnetic"}, "notes_on_the_results": {"notes": ["Every transition is moved up by 3.14 eV, which makes the least direct gap 4.02 eV, as in HSE06. That is also its band gap, to within 0.02 eV.", "The transition across r²SCAN's least direct gap is forbidden or nearly so: its Kane energy 2|p|²/m is under 0.01 eV. No transition at that point up to 3.0 eV higher has a mean Kane energy of 1 eV.", "Direct absorption that is under 1 per μm, but can still matter in a thick piece, begins at the least direct gap of 4.02 eV.", "Some polarisation reaches 1 per μm at 4.74 eV, but from 5.29 to 5.51 eV none does, and only at 5.59 eV do they all. The first polarisation lies along b and the last at 7° from c, 90° apart. In between, the strongest absorption falls back to 0.00 per μm, at 5.41 eV.", "Up to 11 eV, the mean ε₂, smoothed by 0.1 eV, has peaks of 0.16 at 5.2 eV, 0.35 at 5.7 eV, 0.61 at 6.2 eV and 0.39 at 7.1 eV.", "The shift exceeds the gap that it corrects, so the strength of the absorption near the edge is uncertain. Where that absorption is strong, the index is uncertain too, even at long wavelengths. In a magnet one shift for all transitions is crude, and those within an ion's own shell, which colour many such crystals, are missing.", "A weaker band lies below the main absorption, and the onset at 1 per μm may be either's.", "The remaining notes are on the crystal's structure and ground state.", "The crystal's relaxation began in space group P-3m1 with 15 atoms in the primitive cell, and didn't keep that symmetry.", "Without a U, the gap in r²SCAN of a compound with moments on an open d shell can be several times too narrow."]}, "run_times": {"this_property": ["HSE06 single point with band energies (30 atoms, 30 k-points, bands at 5 k-points, spin-polarised): 2.8 min on 16 vCPUs (Intel Xeon).", "r²SCAN single point with independent-particle optics (30 atoms, 108 k-points, 220 bands, k·p interpolation between the k-points, spin-polarised): 2.9 min on 16 vCPUs (Intel Xeon).", "r²SCAN single point with independent-particle optics (30 atoms, 108 k-points, 1 k-point for the optics, 38 empty bands, spin-polarised): 53 s on 16 vCPUs (AMD EPYC).", "Together these used 1.8 vCPU-hours."]}}